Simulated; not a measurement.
{"reaction": "Zr(vinyl)(OMe)3 → Zr(OMe)3 + vinyl", "what": "Loss of vinyl from trimethoxo(vinyl)zirconium as a radical, in the gas", "ligands": {"vinyl": "vinyl", "OMe": "methoxo"}, "about": "Each species is calculated as one uncharged molecule in vacuum, in its lowest form found, whatever its form in a real solid, liquid or vapour. Molecules are chosen to fill series, and some have never been made.", "series": ["Loss of vinyl from M(vinyl)(OMe)3 as a radical, in the gas", "Loss of X from Zr(OMe)3X as a radical, in the gas", "Loss of vinyl from Zr(vinyl)Z3 as a radical, in the gas"], "method": {"program": "The DFT code, in Gaussian basis sets, with all electrons and scalar relativity (X2C).", "structures": "Shapes, conformers and spins were searched with the learned potential OrbMol-v2. The lowest few of each spin were then relaxed in PBE0-D3(BJ), which also gave the harmonic vibrations. That used x2c-TZVPPall on C and H, and the energies' basis on other atoms.", "energies": "Single points on those structures, each with a search for lower electronic states, in x2c-TZVPPall (quadruple zeta from K on) with added diffuse functions, and with no counterpoise correction. Open shells are unrestricted, and so is a singlet where that lowers it. Each species has the spin that is lowest in ωB97M-V, which is the main method. ωB97M(2) is a double hybrid. Its second-order term can fail badly for a partly filled d shell, above all in the first row.", "CCSD(T)": "On restricted Hartree–Fock orbitals, in x2c-TZVPPall, plus MP2's change on going to x2c-QZVPPall with added diffuse functions. Hf to Hg instead have cc-pwCVTZ-PP and cc-pwCVQZ-PP, with core potentials. The valence is correlated, with any shells just under it, and the rest is frozen. It isn't extrapolated to a complete basis.", "thermal_terms": "An ideal gas at 1 bar, of rigid rotors with PBE0-D3(BJ)'s unscaled harmonic vibrations. The entropy of modes under about 100 cm⁻¹ is damped by Grimme's formula. Only one conformer counts, so entropies and free energies of floppy molecules are rough. All the methods share these terms, and the spin–orbit shift.", "charges_and_bond_orders": "Intrinsic charges and spin populations come from the DFT code's own form of intrinsic atomic orbitals, and bond orders are Wiberg–Mayer indices in similar orbitals.", "spin_orbit_coupling": "Its shift is that of self-consistent two-component PBE0, in a triple-zeta basis with spin–orbit core potentials on heavy atoms. A light degenerate radical has its first-order lowering instead, and a free F, Cl or Br atom has its hydride's shift plus that lowering (an atom's from the DFT code's built-in PBE atom)."}, "check_against_measurements": "This reaction counts as unchecked, as the check had too few cases like it. On 30 measured transition metals' bond enthalpies (nearly all to F, Cl or methyl, and none of them to Zr or Hf), ωB97M-V is off by a mean of 18 kJ/mol (4.8%), and passes the marks that were set beforehand.", "check_of_the_search": "Of 139 random reactions that were searched again, with 2.5 times the effort and other random starts, 0 of 263 species and 2 of 32 saddles came out over 4 kJ/mol lower. The largest fall in a barrier was 41 kJ/mol (13%). The reaction enthalpies moved by a mean of 0.1 kJ/mol (0.04%). That leaves out 1 whose repeat hadn't ended.", "products_less_reactants": {"enthalpy_at_298_K_kJ_per_mol": {"ωB97M-V": 334.1, "PBE0-D3(BJ)": 321.5, "r²SCAN-D4": 308.0, "ωB97M(2)": 333.1, "CCSD(T)": 332.0}, "agreement": "The 5 values agree on its sign. They span 26 kJ/mol, or 8% of ωB97M-V's.", "its_parts_kJ_per_mol": {"ωB97M-V electronic energy": 344.6, "spin–orbit shift": 0.0, "PBE0-D3(BJ) zero-point energy": -12.1, "heating to 298 K": 1.6}, "PBE0-D3(BJ)_entropy_at_298_K_J_per_mol_K": 172, "ωB97M-V_Gibbs_energy_at_1_bar_kJ_per_mol": {"298 K": 283, "500 K": 246, "700 K": 209}, "D3(BJ)_dispersion's_part_of_PBE0's_value_kJ_per_mol": 10.5}, "the_broken_bond_in_PBE0-D3(BJ)": {"ligand": "vinyl", "distances_Å": {"Zr–C": 2.239}, "bond_order": 0.79, "relaxed_force_constant_N_per_m": 184, "ligand's_intrinsic_charge_e": -0.42, "ligand's_Bader_charge_e": -0.59, "electronic_energy_to_part_the_unrelaxed_fragments_kJ_per_mol": 373, "their_relaxation_afterwards_kJ_per_mol": {"the rest": -15, "the ligand": -26}}, "ceilings_on_the_rate": {"method": "A rough ceiling, as no path was searched: the equilibrium constant, times the rate at which the two products would rejoin if every collision of hard spheres 5 Å across did so, and at most kT/h. A barrier to rejoining, a change of spin or the need to line up makes the real rate lower, perhaps by powers of ten. It's the forward rate alone, in the high-pressure limit, so a small molecule at a reactor's pressure can be far slower, and a surface far faster. The rates aren't checked against measurements, and an error of 10 kJ/mol changes one 8-fold at 300 °C. The methods share their entropies, whose error can be tenfold too, and isn't in the spread.", "200 °C": {"log10_of_the_rate_per_s": {"ωB97M-V": -17.8, "PBE0-D3(BJ)": -16.4, "r²SCAN-D4": -14.9, "ωB97M(2)": -17.7, "CCSD(T)": -17.6}, "spread_across_methods_in_powers_of_ten": 2.9, "in_ωB97M-V": {"set_by": "the products' parting", "ΔH_kJ_per_mol": 333, "log10_of_the_prefactor_of_exp(−ΔH/RT)_per_s": 18.9}}, "300 °C": {"log10_of_the_rate_per_s": {"ωB97M-V": -11.3, "PBE0-D3(BJ)": -10.2, "r²SCAN-D4": -8.9, "ωB97M(2)": -11.2, "CCSD(T)": -11.1}, "spread_across_methods_in_powers_of_ten": 2.4, "in_ωB97M-V": {"set_by": "the products' parting", "ΔH_kJ_per_mol": 332, "log10_of_the_prefactor_of_exp(−ΔH/RT)_per_s": 18.9}}, "400 °C": {"log10_of_the_rate_per_s": {"ωB97M-V": -6.8, "PBE0-D3(BJ)": -5.8, "r²SCAN-D4": -4.8, "ωB97M(2)": -6.7, "CCSD(T)": -6.6}, "spread_across_methods_in_powers_of_ten": 2.0, "in_ωB97M-V": {"set_by": "the products' parting", "ΔH_kJ_per_mol": 331, "log10_of_the_prefactor_of_exp(−ΔH/RT)_per_s": 18.9}}}, "species": [{"species": "Zr(vinyl)(OMe)3", "name": "trimethoxo(vinyl)zirconium", "formula": "C5H12O3Zr", "spin": "singlet", "starts_relaxed": {"by the learned potential": 40, "by DFT, until clearly higher": 2}, "in_PBE0-D3(BJ)": {"bonds_to_the_centre": [{"ligand": "vinyl", "count": 1, "distances_Å": {"Zr–C": 2.239}, "bond_order": 0.79, "relaxed_force_constant_N_per_m": 184, "ligand's_intrinsic_charge_e": -0.42}, {"ligand": "OMe", "count": 3, "distances_Å": {"Zr–O": 1.92}, "bond_order": 0.99, "relaxed_force_constant_N_per_m": 375, "ligand's_intrinsic_charge_e": -0.38}], "angles_degrees": {"C–Zr–O": [105, 106], "O–Zr–O": [112, 113]}, "centre's_charge_e": {"intrinsic": 1.55, "Bader": 2.54}, "dipole_moment_D": 2.04, "highest_filled_level_eV": -7.0, "orbital_gap_eV": 6.5, "zero_point_energy_kJ_per_mol": 432.9, "entropy_at_298_K_J_per_mol_K": 532, "strongest_harmonic_infrared_bands_[cm⁻¹,km/mol]": [[534, 259], [1208, 1334], [1250, 179], [3008, 353], [3074, 174]], "atoms_Å": "Zr 0.000 0.000 0.000; C -2.236 -1.209 1.858; C -1.208 -0.356 1.852; H -2.843 -1.407 2.741; H -2.531 -1.763 0.968; H -1.003 0.143 2.803; C -1.228 -1.868 -2.428; O -0.786 -1.120 -1.347; H -1.512 -1.219 -3.263; H -0.447 -2.553 -2.775; H -2.103 -2.463 -2.147; C 3.136 -0.827 0.614; O 1.802 -0.492 0.431; H 3.775 0.058 0.529; H 3.461 -1.559 -0.133; H 3.286 -1.264 1.606; C -0.187 3.196 -0.800; O -0.151 1.871 -0.394; H 0.814 3.640 -0.775; H -0.574 3.281 -1.821; H -0.835 3.780 -0.140"}}, {"species": "Zr(OMe)3", "name": "trimethoxozirconium", "formula": "C3H9O3Zr", "spin": "doublet", "⟨S²⟩_in_ωB97M-V": 0.751, "starts_relaxed": {"by the learned potential": 32, "by DFT, until clearly higher": 1}, "in_PBE0-D3(BJ)": {"bonds_to_the_centre": [{"ligand": "OMe", "count": 3, "distances_Å": {"Zr–O": 1.922}, "bond_order": 0.99, "relaxed_force_constant_N_per_m": 376, "ligand's_intrinsic_charge_e": -0.39}], "angles_degrees": {"O–Zr–O": [120]}, "centre's_charge_e": {"intrinsic": 1.18, "Bader": 2.04}, "centre's_intrinsic_spin_population": 1.05, "dipole_moment_D": 0.02, "highest_filled_level_eV": -4.37, "orbital_gap_eV": 3.2, "zero_point_energy_kJ_per_mol": 324.6, "entropy_at_298_K_J_per_mol_K": 470, "strongest_harmonic_infrared_bands_[cm⁻¹,km/mol]": [[526, 232], [1181, 38], [1207, 1422], [3007, 354], [3076, 207]], "atoms_Å": "Zr 0.000 0.000 0.000; C -3.122 -0.926 0.592; O -1.811 -0.550 0.332; H -3.511 -0.404 1.472; H -3.182 -2.003 0.779; H -3.768 -0.691 -0.260; C 1.461 -0.836 -2.849; O 0.862 -0.477 -1.650; H 1.580 0.039 -3.496; H 0.855 -1.576 -3.383; H 2.452 -1.267 -2.674; C 1.647 1.797 2.238; O 0.945 1.039 1.312; H 1.871 1.204 3.130; H 1.061 2.669 2.547; H 2.593 2.152 1.817"}}, {"species": "vinyl", "name": "vinyl radical", "formula": "C2H3", "smiles": "[CH]=C", "spin": "doublet", "⟨S²⟩_in_ωB97M-V": 0.762}], "run_times": ["search over shapes, conformers and spins, with the learned potential OrbMol-v2, 3 runs (5 to 21 atoms): 14 to 183 s each on 4 vCPUs (AMD EPYC).", "PBE0-D3(BJ) relaxations and vibrations, in the DFT code, 2 runs (16 to 21 atoms): 295 to 366 s each on 8 vCPUs (AMD EPYC).", "single points in four functionals, with PBE0's charges and bond orders, in the DFT code, 2 runs (16 to 21 atoms): 178 to 196 s each on 8 vCPUs (AMD EPYC).", "PBE0-D3(BJ) relaxations and vibrations, in the DFT code (5 atoms): 19 s on 4 vCPUs (AMD EPYC).", "single points in four functionals, with PBE0's charges and bond orders, in the DFT code (5 atoms): 16 s on 4 vCPUs (AMD EPYC).", "PBE0 single points without and with spin–orbit coupling, in the DFT code (21 atoms): 15 s on 8 vCPUs (AMD EPYC).", "CCSD(T) in a triple-zeta basis, and MP2 in a quadruple-zeta one, in the DFT code, 2 runs (16 to 21 atoms): 552 to 980 s each on 32 vCPUs (AMD EPYC).", "PBE0 single points without and with spin–orbit coupling, in the DFT code, 2 runs (5 to 16 atoms): 5 to 193 s each on 4 vCPUs (AMD EPYC).", "CCSD(T) in a triple-zeta basis, and MP2 in a quadruple-zeta one, in the DFT code, in which at least one calculation stopped for want of memory (16 atoms): 143 s on 16 vCPUs (AMD EPYC).", "CCSD(T) in a triple-zeta basis, and MP2 in a quadruple-zeta one, in the DFT code (5 atoms): 8 s on 4 vCPUs (AMD EPYC).", "PBE0-D3(BJ) single points of the two unrelaxed fragments, in the DFT code (16 atoms): 15 s on 8 vCPUs (AMD EPYC)."]}